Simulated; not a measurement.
{"material": "amorphous Co₇₀B₁₅Fe₁₀Zr₅", "nominal_atomic_percent": {"B": 15.0, "Co": 70.0, "Fe": 10.0, "Zr": 5.0}, "how_its_cells_were_made": "The learned potential PET-OMat-S 1.0 cooled 4 melts of about 100 atoms (starting temperature 2600 to 3200 K) at 70 to 88 K/ps, with its pressure corrected to DFT's, to 45% of their starting temperature, and then to 300 K in a few ps. VASP, in r²SCAN at one k-point, with collinear spin from a ferromagnetic start, then relaxed each glass's atoms and volume at 0 K. So fast a quench leaves more disorder than a real glass has, and the composition may really crystallise or unmix.", "cell": "Number 2 of 4. One cell's values scatter about the glass's.", "atoms_in_the_cell": {"B": 15, "Co": 71, "Fe": 10, "Zr": 5}, "structure": {"method": "A learned potential's quench, relaxed in r²SCAN by VASP.", "cubic_cell_side_angstrom": 10.27, "positions_angstrom": {"B": [[8.65, 7.33, 0.85], [1.88, 5.58, 9.96], [10.01, 9.29, 4.71], [8.42, 9.52, 8.78], [9.74, 7.46, 4.84], [2.82, 8.97, 4.21], [1.79, 4.19, 4.85], [6.93, 0.96, 6.55], [0.66, 1.93, 8.25], [9.99, 1.65, 6.83], [8.5, 6.84, 5.92], [7.28, 4.83, 3.01], [0.93, 10.22, 1.74], [6.59, 1.93, 9.49], [4.95, 6.51, 2.09]], "Co": [[6.46, 6.96, 5.76], [1.65, 2.66, 6.56], [10.21, 0.02, 8.48], [4.5, 5.63, 6.47], [5.7, 4.81, 1.47], [3.68, 9.68, 2.62], [7.09, 8.42, 10.01], [0.98, 4.04, 1.0], [0.94, 5.79, 3.3], [10.12, 1.44, 4.79], [8.26, 2.36, 6.09], [3.63, 4.68, 0.09], [2.43, 1.14, 8.49], [9.35, 10.15, 2.91], [1.37, 10.17, 3.69], [0.61, 3.39, 3.22], [9.98, 3.84, 5.26], [5.82, 1.78, 5.05], [6.27, 5.73, 8.03], [7.79, 3.85, 8.42], [7.84, 0.64, 4.5], [7.14, 1.38, 2.4], [4.46, 8.91, 9.57], [5.29, 5.58, 3.9], [5.94, 7.8, 3.67], [3.94, 0.19, 4.93], [9.8, 2.63, 9.77], [5.69, 3.97, 9.47], [9.83, 1.82, 1.88], [1.35, 7.83, 4.6], [2.33, 2.08, 4.45], [7.61, 8.09, 7.45], [5.22, 8.37, 1.47], [2.41, 7.38, 6.82], [8.05, 8.52, 4.69], [7.53, 9.07, 2.01], [8.17, 0.64, 0.19], [5.35, 6.57, 10.14], [9.77, 5.01, 9.66], [0.89, 6.21, 8.27], [4.0, 3.63, 5.25], [2.19, 4.87, 6.86], [2.86, 5.92, 4.87], [3.5, 6.24, 8.59], [4.06, 9.77, 7.39], [7.13, 6.61, 2.01], [8.59, 5.87, 4.13], [1.6, 3.75, 8.92], [8.72, 5.89, 7.64], [5.16, 2.53, 0.98], [1.56, 8.31, 2.05], [5.95, 3.31, 3.25], [5.84, 10.03, 3.49], [9.25, 5.38, 1.93], [3.46, 7.31, 3.15], [8.23, 1.54, 8.3], [0.95, 0.96, 0.06], [3.92, 1.7, 6.65], [9.36, 7.68, 9.15], [4.67, 1.34, 9.1], [6.04, 2.52, 7.46], [7.64, 5.9, 9.97], [6.13, 9.51, 5.87], [9.74, 9.18, 0.62], [1.98, 1.69, 2.17], [9.92, 3.75, 7.55], [3.82, 3.62, 8.02], [8.42, 3.08, 3.63], [3.3, 0.19, 0.59], [5.2, 7.77, 7.7], [0.35, 5.93, 5.84]], "Fe": [[2.94, 2.5, 0.18], [10.08, 8.07, 6.9], [3.13, 6.95, 0.82], [6.4, 10.15, 8.32], [5.85, 0.27, 0.73], [4.32, 1.63, 2.98], [8.75, 10.09, 6.56], [4.22, 7.99, 5.4], [9.55, 7.77, 2.75], [0.51, 6.71, 0.73]], "Zr": [[7.83, 3.44, 0.89], [1.78, 8.61, 9.24], [6.98, 4.42, 5.66], [3.25, 4.31, 2.66], [1.59, 10.12, 6.3]]}}, "density": {"method": "The volume that VASP's r²SCAN gave after the learned potential's quench.", "known_error": "Against 31 measured amorphous metals it was 3% high on average, and its root-mean-square error in a change was 9%.", "g_per_cm3": 8.22}}